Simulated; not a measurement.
{"formula": "VSnSb", "space_group": "Fmmm", "property": "magnetocrystalline anisotropy and orbital moments", "method": {"name": "r²SCAN with spin–orbit coupling, in the projected form, by second variation, summed by tetrahedra", "program": "dft", "known_error": "On 20 ferromagnetic metals in our tests, given their measured structures and orders, it had the measured easy direction for 16 and the anisotropy constant within a factor of two for 10, but another order can reverse its sign. r²SCAN has no unique form for spins that can tilt. On 60 random magnets with small cells, in the DFT code but with smearing, older PAW data and coarser k-meshes, the spin–orbit part in its multicollinear form, which we trust less, differed from the projected form's by a median of 21%, and had the other sign for 6. In the projected form, second variation came within 10% of self-consistent runs for 56 of the 58 of those that had both."}, "notes": ["The anisotropy is for 0 K, and includes the dipolar energy. We haven't tested the orbital moments against measurements.", "The remaining notes are on the crystal's structure and ground state.", "r²SCAN puts grey tin, the reference for Sn, about 0.1 eV per atom too far below white tin, the metal (against the real difference in Mehl et al., arXiv:2010.07168). So a metal's formation energy can be about 0.1 eV too high for each Sn atom, as our fit to measured intermetallics also finds, with a wide scatter. That changes its energy above the hull only where elemental Sn is a competing phase.", "r²SCAN can give a metal moments that are too large, or that the real one lacks, and can choose the wrong order.", "r²SCAN's large moments on V made several metals' volumes over 5% too large in our tests."], "caution": "Some of these results are doubtful; see the notes after them.", "structure": {"cell": {"a": 5.588, "b": 9.225, "c": 9.669}, "sites": [["V", "8f", 0.25, 0.25, 0.25], ["Sn", "8h", 0, 0.1574, 0], ["Sb", "8i", 0, 0, 0.3466]], "relaxed_in": "r²SCAN", "starting_structure": "a calculated one, made by putting other elements into a structure from the Materials Project or the Crystallography Open Database and relaxing it with the learned potential PET-OMat"}, "values": {"anisotropy_constant_MJ_per_m3": 0.25, "anisotropy_energy_meV_per_magnetic_atom": 0.098, "easy_axis": "c", "hard_axis": "b", "direction_is_clear_of_the_k_point_error": true, "orbital_moments_μB": {"spins along c": {"V": -0.009}, "spins along a": {"V": -0.03}}}, "ground_state": {"method": "r²SCAN", "program": "dft", "energy_above_hull_meV_per_atom": 68, "magnetic_order": "antiferromagnetic"}, "notes_on_the_results": {"notes": ["In the calculated order, spins are opposed in all of the V–V pairs at 2.79 Å. The real crystal's pattern can be another.", "Spin–orbit coupling is added to the collinear state by second variation. In r²SCAN the spin moments within atomic spheres are V ±1.95 μB.", "The easiest direction is c. Spins along a cost 0.098 meV per magnetic atom more, and along b, the hardest, 0.191. The barrier between the first two is K = 0.252 MJ/m³, to within about 0.046 from the k-points and how they are summed.", "In meV per magnetic atom, the energy along a less that along c is made of +0.062 from spin–orbit coupling in second variation with smearing, +0.002 from removing the smearing and +0.034 from the dipolar fields between the atoms (without a sample's shape). Half the change in each element's spin–orbit energy is V −0.062, Sn +0.252, Sb −0.122. That splits what two elements cause together equally between them, and would add up to the first part if second order were exact.", "Orbital moments are means over a site's atoms, projected on orthogonalised (Löwdin) atomic orbitals, in second variation, and positive where parallel to the atom's spin.", "The elements' parts nearly cancel, so second variation may be far off a self-consistent result.", "The dipolar part is summed over the spin density of the run without spin–orbit coupling. It leaves out each atom's field on itself, taking an atom to be all the points that lie nearest to it. With touching spheres as the atoms, it would be +0.036 meV per magnetic atom, in place of +0.034.", "In its projected form, r²SCAN sees the spin density only along the direction that is being tested, so a tilt of the spins away from that direction has no exchange field.", "The finest k-mesh has 1,536 points. The directions' energies are summed on it by tetrahedra, which have no smearing but converge more slowly with the k-mesh. The density, the spin and orbital moments and the elements' shares have a Gaussian smearing of 0.1 eV. The PAW data and the cutoff, of 429 eV, are the defaults of the DFT code."]}, "run_times": {"this_property": ["r²SCAN single point (12 atoms, 192 k-points, spin-polarised): 17 s on 8 vCPUs (Intel Xeon).", "NumPy and SciPy, dipolar sum over the spin density: 4 s on 8 vCPUs (Intel Xeon).", "r²SCAN single point with force-theorem magnetic anisotropy, continued from the converged state (12 atoms, 192 k-points, 1,536-point k-mesh for the non-self-consistent bands, spin-polarised): 2.7 min on 8 vCPUs (Intel Xeon).", "Together these used 24 vCPU-minutes."]}}